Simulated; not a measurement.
{"formula": "SrIn2As2", "space_group": "P6_3/mmc", "property": "relaxed structure and ground state", "method": {"name": "BLYP", "program": "dft", "in_general": "The crystal is relaxed with density functional theory in a plane-wave PAW code, using BLYP, a GGA functional, with spin. DFT starts from a learned potential's guess (PET-MAD or PET-OMat) where that lies near the starting structure, and from the starting structure too where the guess goes far. A few collinear magnetic orders are tried wherever a moment survives, and the relaxation keeps the starting symmetry unless such an order lowers it. All this is at 0 K, for perfectly ordered crystals, without zero-point energy, spin–orbit coupling, a Hubbard U or long-range dispersion forces."}, "structure": {"cell": {"a": 4.398, "c": 18.639}, "sites": [["Sr", "2a", 0, 0, 0], ["In", "4f", "1/3", "2/3", 0.1725], ["As", "4f", "1/3", "2/3", 0.6079]], "relaxed_in": "BLYP", "starting_structure": "a calculated one from the Materials Project", "before_relaxation": {"space_group": "P6_3/mmc", "cell": {"a": 4.259, "c": 18.205}, "sites": [["Sr", "2a", 0, 0, 0], ["In", "4f", "1/3", "2/3", 0.1731], ["As", "4f", "1/3", "2/3", 0.6088]]}}, "values": {"volume_Å3_per_atom": 31.22, "density_g_per_cm3": 4.97, "formation_energy_eV_per_atom": -0.668, "band_gap_eV": 0.0, "magnetic_order": "none"}, "notes_on_the_results": {"notes": ["Relaxed SrIn₂As₂: space group P6_3/mmc, 10 atoms in the primitive cell, 31.22 Å³ per atom, 4.97 g/cm³", "Neighbours: Sr has 6 As at 3.24 Å [SrAs₆ octahedron, angles 85 to 95°]. In has 3 As at 2.81 Å and 1 In at 2.89 Å [InAs₃, with angles of 103°]. As has 3 In at 2.81 Å and 3 Sr at 3.24 Å.", "Formation energy: −0.668 eV per atom, from fcc Sr (space group Fm-3m), tetragonal In (space group I4/mmm) and grey As (space group R-3m).", "Magnetism: no moments survive from a start with parallel spins.", "Band gap (BLYP): none, or under 0.05 eV, as the valence and conduction bands touch or nearly do. They are at most 0.01 eV apart, and the search goes no further. The density of states at the Fermi level, averaged over about 0.1 eV, is under 0.02 per eV per atom."]}, "run_times": {"this_calculation": ["BLYP single point, 4 runs (10 atoms): from 5 s (72 k-points, light settings) to 8 s (162 k-points) on 4 vCPUs (AMD EPYC), summing to 27 s.", "BLYP relaxation (10 atoms, 98 k-points, 5 steps): 13 s on 4 vCPUs (AMD EPYC).", "BLYP single point with band energies, 4 runs (10 atoms, 98 k-points): from 7 s (bands at 18 k-points) to 18 s (bands at 53 k-points) on 4 vCPUs (AMD EPYC), summing to 42 s.", "BLYP single point with band energies (10 atoms, 98 k-points, bands at 246 k-points): 7 s on 16 vCPUs (AMD EPYC).", "Together these used 7.3 vCPU-minutes."]}}